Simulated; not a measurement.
{"formula": "Ir2CoSi", "space_group": "Cmcm", "property": "Bader charges", "method": {"name": "r²SCAN, with Bader's analysis of the density", "program": "our DFT code", "known_error": "In our tests on over 100 crystals, our DFT code's and VASP's mean charges of an element differed by 0.01 e in the median, and by about 0.3 e at most, in perchlorates, where our DFT code's match a calculation with all the electrons."}, "notes": ["A Bader charge is not an oxidation state: in a salt it's usually smaller, and in an alloy it also counts how the atoms share the space.", "Our own script averages the atoms' charges, and gives any maximum of the density on a bond between two like atoms of a non-metal or metalloid to those atoms.", "Electrons between the atoms, as in an electride, count as an atom's unless the density has a maximum there.", "The values leave out spin–orbit coupling.", "The remaining notes are on the crystal's structure and ground state.", "r²SCAN puts the magnetic metals Cr, Fe and Co too low in energy beside many of their compounds, so one that has been made can seem unstable, most of all where that element is among its competing phases.", "r²SCAN can give a metal moments that are too large, or that the real one lacks, and can choose the wrong order."], "caution": "The crystal's structure or ground state is in some doubt; see the notes after the results.", "values": {"mean_charges_e": {"Ir": -0.94, "Co": 0.49, "Si": 1.39}, "mean_basin_volumes_Å3": {"Ir": 17.1, "Co": 9.9, "Si": 7.8}}, "structure": {"cell": {"a": 2.791, "b": 10.389, "c": 7.167}, "sites": [["Ir", "8f", 0, 0.1289, 0.0412], ["Co", "4c", 0, 0.4688, 0.25], ["Si", "4c", 0, 0.7599, 0.25]], "relaxed_in": "r²SCAN", "starting_structure": "a calculated one from the Alexandria database"}, "ground_state": {"method": "r²SCAN", "program": "our DFT code", "energy_above_hull_meV_per_atom": 106, "magnetic_order": "ferromagnetic", "kind_of_order_is_decided_in_this_method": false}, "notes_on_the_results": {"notes": ["The remaining notes are on the crystal's structure and ground state.", "The magnetic order is undecided, since the lowest states are too close to rank with confidence."]}, "run_times": {"this_property": ["Our DFT code, r²SCAN single point with Bader charges (8 atoms, 864 k-points, spin-polarised): 36 s on 16 vCPUs (Intel Xeon)."]}}